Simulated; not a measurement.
{"formula": "MgTiCo2", "space_group": "P4/mmm", "property": "magnetic moments under pressure", "method": {"name": "r²SCAN, from cells of slightly less and more volume with the shape and atoms relaxed, at 0 K", "program": "dft", "known_error": "In our tests of r²SCAN on three strongly magnetic metals, the net moment's fall with pressure was within 12% of the measured one in two of them, but three times too small in YFe₂, and in 29 crystals whose d ln m/d ln V was 1 or more, another meta-GGA found no magnetic order in half, and typically differed by a factor of two in the rest."}, "notes": ["The remaining notes are on the crystal's structure and ground state.", "r²SCAN puts the magnetic metals Cr, Fe and Co too low in energy beside many of their compounds, so one that has been made can seem unstable, most of all where that element is among its competing phases.", "r²SCAN can give a metal moments that are too large, or that the real one lacks, and can choose the wrong order."], "caution": "The crystal's structure or ground state is in some doubt; see the notes after the results.", "values": {"log_moment_slope_with_log_volume": 1.98, "hydrostatic_bulk_modulus_GPa": 105}, "structure": {"cell": {"a": 3.002, "c": 6.014}, "sites": [["Mg", "1a", 0, 0, 0], ["Ti", "1b", 0, 0, 0.5], ["Co", "2h", 0.5, 0.5, 0.2739]], "relaxed_in": "r²SCAN", "starting_structure": "a calculated one from the Alexandria database"}, "ground_state": {"method": "r²SCAN", "program": "dft", "energy_above_hull_meV_per_atom": 35, "magnetic_order": "antiferromagnetic"}, "notes_on_the_results": {"notes": ["With 2% less and more volume (steps of 0.02 in ln V), and the shape and atoms relaxed, in the same magnetic order, the pressure changes by +2.19 and −2.01 GPa, which is a bulk modulus of 105 GPa. Each 1% of volume changes a by 0.30% and c by 0.41%.", "The integral of the spin density's size, which is 0.72 μB per atom, changes by −4.07% when squeezed and by +3.86% when stretched, so d ln m/d ln V is 1.98.", "The remaining notes are on the crystal's structure and ground state.", "Learned potentials relaxed some other structures of this formula and put them higher, and DFT didn't calculate them, so one may still be lower."]}, "run_times": {"this_property": ["r²SCAN relaxation in a fixed cell, 5 runs (4 atoms, 3,872 k-points, spin-polarised): from 16 s (1 step) to 28 s (3 steps) on 16 vCPUs (AMD EPYC), summing to 1.8 min."]}}